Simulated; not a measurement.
{"formula": "Y6MoO12", "space_group": "R-3", "property": "orbital make-up of the electronic states", "method": {"name": "r²SCAN, with Löwdin's projections of the states", "program": "our DFT code", "known_error": "In our tests on 61 crystals, our DFT code and VASP agreed within 0.05 eV on a centre and 1 point on a share nine times in ten, but another choice of orbitals often changes a share by 10 to 60% of itself, and typically moves a centre by 0.1 eV, or by 0.3 for an early metal's d and 0.7 for a metal's p."}, "notes": ["Our DFT code projects the states on free atoms' orbitals, made orthogonal by Löwdin's method, and our own script averages over energy, so counts and shares are approximate.", "A shell's centre is the mean energy of the middle 80% of its filled states, over all its element's atoms, and its marks are the means around their 10% and 90% points. Its count includes its share of the bonds, so a formally empty shell has one too.", "What a shell has below the lowest energy that is counted, as in the 2s bands of N, O and F, is left out, so its count can be short.", "Energies are from the valence-band top, and states are counted down to −12 eV. A shell may have gaps between its marks, so its centre is a mean and needn't be a level. Weight in a distant band can pull a mark far out, and the centre too.", "The shares of the highest filled and the lowest empty state are means over any states that are degenerate with them. Those within 0.3 eV can differ, since a flatter band nearby can outweigh that state.", "The rest of the states lies in shells that aren't named, such as most elements' outer s, or in no orbital, as between the atoms. Most metals' empty p shells aren't projected on, so their neighbours' counts and shares take in part of that weight.", "The d shell of Y is wide enough to take in part of the neighbours' states, so its weight in the filled states can be too high.", "The remaining notes are on the crystal's structure and ground state.", "The gap in r²SCAN is typically 20 to 30% too narrow, by our tests."], "values": {"filled_shells": {"Y 4d": {"electrons_per_atom": 1.2, "centre_eV": -2.18, "lower_mark_eV": -3.7, "upper_mark_eV": -0.9}, "Mo 4d": {"electrons_per_atom": 3.3, "centre_eV": -4.33, "lower_mark_eV": -4.7, "upper_mark_eV": -3.1}, "O 2p": {"electrons_per_atom": 4.9, "centre_eV": -1.74, "lower_mark_eV": -3.8, "upper_mark_eV": -0.4}}, "shares_within_0.3_eV_of_the_valence_band_top_percent": {"O 2p": 93, "Y 4d": 3, "the rest": 3}, "shares_within_0.3_eV_of_the_conduction_band_bottom_percent": {"Mo 4d": 61, "O 2p": 29, "Y 4d": 5, "the rest": 5}, "shares_of_the_highest_filled_state_percent": {"O 2p": 95, "Y 4d": 2, "the rest": 3}, "shares_of_the_lowest_empty_state_percent": {"Mo 4d": 63, "O 2p": 26, "Y 4d": 5, "the rest": 6}}, "structure": {"cell": {"a": 9.75, "c": 9.326}, "sites": [["Y", "18f", 0.0424, 0.2551, 0.6439], ["Mo", "3a", 0, 0, 0], ["O", "18f", 0.032, 0.2235, 0.4003], ["O", "18f", 0.0382, 0.1828, 0.888]], "relaxed_in": "r²SCAN", "starting_structure": "a calculated one from the Materials Cloud three-dimensional crystals database, as copied in the data set Massive Atomic Diversity"}, "ground_state": {"method": "r²SCAN", "program": "our DFT code", "energy_above_hull_meV_per_atom": 0, "magnetic_order": "none"}, "run_times": {"this_property": ["Our DFT code, r²SCAN single point with density of states (19 atoms, 4×4×4 k-mesh, 9×9×9 k-mesh for the density of states): 23 s on 16 vCPUs (Intel Xeon)."]}}